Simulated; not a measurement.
{"formula": "TlSrHoCl6", "space_group": "P-31c", "property": "band gap", "method": {"name": "HSE06, without phonons or spin–orbit coupling, but for the values that name the coupling", "program": "our DFT code", "known_error": "In our tests on ten halides of Tl or Pb, HSE06 without spin–orbit coupling missed the measured gap by 0.3 eV on average, either way."}, "notes": ["Real 4f levels can lie within the gap, and absorb light below it.", "In our tests on five halides of Tl or Pb, HSE06's gap with the coupling was 0.4 to 1.0 eV narrower than the measured one.", "The remaining notes are on the crystal's structure and ground state.", "Ho is calculated as trivalent, with its 4f electrons held in the core, so their moment and levels are left out. Its PAW file is pslibrary's, regenerated with an added f projector that was set by agreement with VASP.", "The ground state's values with spin–orbit coupling are our DFT code's without it, plus the changes that VASP finds in r²SCAN, since our DFT code can't add it with our PAW files that hold 4f electrons in the core."], "caution": "The crystal's structure or ground state is in some doubt; see the notes after the results.", "values": {"band_gap_eV": 5.4, "gap_type": "indirect", "valence_top_at": "Γ", "conduction_bottom_at": "M", "least_direct_gap_eV": 5.45, "least_direct_gap_at": "Γ", "band_gap_with_spin_orbit_eV": 5.14, "least_direct_gap_with_spin_orbit_eV": 5.14}, "structure": {"cell": {"a": 7.29, "c": 12.607}, "sites": [["Tl", "2b", 0, 0, 0], ["Sr", "2c", "1/3", "2/3", 0.25], ["Ho", "2d", "2/3", "1/3", 0.25], ["Cl", "12i", 0.0269, 0.3838, 0.631]], "relaxed_in": "r²SCAN+rVV10", "starting_structure": "a calculated one from the Alexandria database"}, "ground_state": {"method": "r²SCAN+rVV10", "program": "our DFT code", "energy_above_hull_meV_per_atom": 54, "band_gap_eV": 4.73, "band_gap_with_spin_orbit_eV": 4.47, "magnetic_order_without_4f_moments": "none"}, "notes_on_the_results": {"notes": ["The gap with spin–orbit coupling is HSE06's, less the 0.26 eV that the coupling takes from the gap in VASP's r²SCAN on this structure. That is only an estimate, and may be too wide, since VASP's band edges weren't searched for. The least direct gap with it is estimated in the same way. The coupling can't be added in our DFT code, since our PAW files with 4f electrons in the core are only scalar-relativistic.", "The remaining notes are on the crystal's structure and ground state.", "The ground state's band edges weren't searched for again with spin–orbit coupling, so its gap with that may be too wide."]}, "run_times": {"this_property": ["Our DFT code, HSE06 single point with band energies (18 atoms, 12 k-points, bands at 3 k-points): 2.9 min on 16 vCPUs (Intel Xeon)."]}}